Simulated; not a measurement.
{"series": "RuCl2(CO)3* + AlCl2* → RuCl(CO)3* + AlCl3*, on the clean faces of conductors", "what_changes": "the face", "about": "These values are gathered from the members' own records, and the series may have further members that aren't given here. A pair of members is compared in the methods that have both. The methods disagree on it if two put it in opposite orders, each by more than any stated margin, and it's otherwise too close to tell if one is within that margin. Signs are counted likewise. A percentage is null where the mean size is within the margin. Agreement between methods doesn't show that they're right.", "quantities": [{"quantity": "the reaction's energy, in eV", "methods_and_checks": ["Plane-wave PAW DFT. rev-vdW-DF2 made the structures and vibrations, from starts that learned potentials proposed, and r²SCAN+rVV10, optB88-vdW and RPBE are single points on those structures. optB88-vdW is close kin to rev-vdW-DF2, so their agreement shows little, and RPBE has no dispersion, so it binds large fragments too weakly. A star marks what is adsorbed. Each fragment is alone in its cell on a clean face, where a film that grows is crowded and rough. Energies are electronic, with no zero-point energy unless they say so. Against 9 binding energies of H, O and small molecules on Ru, Rh and Ir, derived from measurements, the mean absolute error was 0.33 eV (29% of the mean size) in rev-vdW-DF2, 0.49 (43%) in r²SCAN+rVV10, 0.33 (29%) in optB88-vdW and 0.29 (25%) in RPBE. In rev-vdW-DF2, all of them were too strong. RPBE's error is mostly that of NH₃ and two alkanes, which it binds too weakly or not at all. In rev-vdW-DF2, 7 differences between them of over 0.2 eV (0.61 on average) were 25% off, and 100% had the right sign. So rev-vdW-DF2 missed our pass mark (0.2 eV and 25%, with differences under 50% off and 85% right in sign). Trends between faces are barely tested. No measured case had a halogen, a precursor or a large ligand, or was on Mo or a compound. In all 26 whole reactions that were checked against tabulated enthalpies (of metal halides, carbonyls and RuO₄), all four methods put the way from the gaseous precursor to the film too far uphill, by a mean 1.6 to 1.9 eV a molecule (47% to 57% of the mean size). Their spread doesn't show this error, and how it's shared among the steps is unknown."], "members": [{"member": "RuAl(100)", "rev-vdW-DF2": -1.27, "r²SCAN+rVV10": -1.35, "optB88-vdW": -1.13, "RPBE": -0.88}, {"member": "RuAl(110)", "rev-vdW-DF2": -0.77, "r²SCAN+rVV10": -0.9, "optB88-vdW": -0.75, "RPBE": -0.52}], "agreement": {"margin": 0.05, "all methods but RPBE": {"on_each_member's_sign": {"agree": 2, "disagree": 0}, "on_each_pair's_order": {"agree": 1, "disagree": 0}}, "all methods": {"on_each_member's_sign": {"agree": 2, "disagree": 0}, "on_each_pair's_order": {"agree": 1, "disagree": 0}}, "r²SCAN+rVV10 against rev-vdW-DF2": {"on_each_member's_sign": {"agree": 2, "disagree": 0}, "on_each_pair's_order": {"agree": 1, "disagree": 0}, "mean_difference": -0.105, "mean_absolute_difference_as_percent_of_the_mean_size": 10.3, "mean_absolute_difference_in_changes_between_members_as_percent_of_their_mean_size": 10.0}, "optB88-vdW against rev-vdW-DF2": {"on_each_member's_sign": {"agree": 2, "disagree": 0}, "on_each_pair's_order": {"agree": 1, "disagree": 0}, "mean_difference": 0.08, "mean_absolute_difference_as_percent_of_the_mean_size": 7.8, "mean_absolute_difference_in_changes_between_members_as_percent_of_their_mean_size": 24.0}, "RPBE against rev-vdW-DF2": {"on_each_member's_sign": {"agree": 2, "disagree": 0}, "on_each_pair's_order": {"agree": 1, "disagree": 0}, "mean_difference": 0.32, "mean_absolute_difference_as_percent_of_the_mean_size": 31.4, "mean_absolute_difference_in_changes_between_members_as_percent_of_their_mean_size": 28.0}}}, {"quantity": "the barrier, as the rise from the reactants to the highest of them, the top and the products, in eV", "methods_and_checks": ["Plane-wave PAW DFT. rev-vdW-DF2 made the structures and vibrations, from starts that learned potentials proposed, and r²SCAN+rVV10, optB88-vdW and RPBE are single points on those structures. optB88-vdW is close kin to rev-vdW-DF2, so their agreement shows little, and RPBE has no dispersion, so it binds large fragments too weakly. A star marks what is adsorbed. Each fragment is alone in its cell on a clean face, where a film that grows is crowded and rough. Energies are electronic, with no zero-point energy unless they say so. Against 15 barriers of small molecules on Ru, Rh, Ir and NiAl, derived from measurements (three are those of functionals that match molecular beams, one of them RPBE), the mean absolute error was 0.41 eV (46% of the mean size) in rev-vdW-DF2, 0.50 (55%) in r²SCAN+rVV10, 0.35 (39%) in optB88-vdW and 0.16 (18%) in RPBE. On average rev-vdW-DF2 put the 7 from the gas 0.56 eV (77%) too low, the 5 splittings on the surface 0.29 eV (31%) too low and the 3 recombinations 0.28 eV (22%) too high. In rev-vdW-DF2, 29 differences between them of over 0.2 eV (0.87 on average) were 58% off, and 86% had the right sign. So rev-vdW-DF2 missed our pass mark (0.2 eV and 25%, with differences under 50% off and 85% right in sign). RPBE met it. Trends between faces are barely tested. No measured case had a halogen, a precursor or a large ligand, or was on Mo or a silicide. In all 26 whole reactions that were checked against tabulated enthalpies (of metal halides, carbonyls and RuO₄), all four methods put the way from the gaseous precursor to the film too far uphill, by a mean 1.6 to 1.9 eV a molecule (47% to 57% of the mean size). Their spread doesn't show this error, and how it's shared among the steps is unknown."], "members": [{"member": "RuAl(100)", "note": "On the lowest proposed path DFT found no saddle, and its start relaxed straight to the products.", "rev-vdW-DF2": 0.06, "r²SCAN+rVV10": 0.13, "optB88-vdW": 0.07, "RPBE": 0.27}, {"member": "RuAl(110)", "note": "On a rigid slab the saddle has no imaginary mode, so its lowest one is left out of the rates.", "rev-vdW-DF2": 0.3, "r²SCAN+rVV10": 0.44, "optB88-vdW": 0.24, "RPBE": 0.36}], "agreement": {"margin": 0.05, "all methods but RPBE": {"on_each_member's_sign": {"agree": 2, "disagree": 0}, "on_each_pair's_order": {"agree": 1, "disagree": 0}}, "all methods": {"on_each_member's_sign": {"agree": 2, "disagree": 0}, "on_each_pair's_order": {"agree": 1, "disagree": 0}}, "r²SCAN+rVV10 against rev-vdW-DF2": {"on_each_member's_sign": {"agree": 2, "disagree": 0}, "on_each_pair's_order": {"agree": 1, "disagree": 0}, "mean_difference": 0.105, "mean_absolute_difference_as_percent_of_the_mean_size": 58.3, "mean_absolute_difference_in_changes_between_members_as_percent_of_their_mean_size": 29.2}, "optB88-vdW against rev-vdW-DF2": {"on_each_member's_sign": {"agree": 2, "disagree": 0}, "on_each_pair's_order": {"agree": 1, "disagree": 0}, "mean_difference": -0.025, "mean_absolute_difference_as_percent_of_the_mean_size": 19.4, "mean_absolute_difference_in_changes_between_members_as_percent_of_their_mean_size": 29.2}, "RPBE against rev-vdW-DF2": {"on_each_member's_sign": {"agree": 2, "disagree": 0}, "on_each_pair's_order": {"agree": 1, "disagree": 0}, "mean_difference": 0.135, "mean_absolute_difference_as_percent_of_the_mean_size": 75.0, "mean_absolute_difference_in_changes_between_members_as_percent_of_their_mean_size": 62.5}}}]}